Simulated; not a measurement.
{"formula": "Au2Bi", "space_group": "Fd-3m", "property": "phonon-limited electrical resistivity", "method": {"name": "Harmonic phonons and their coupling to the electrons by linear response in PBEsol, with spin–orbit coupling, and then the Boltzmann equation, whose result our own script scales to the converged plasma energy", "program": "dft", "known_error": "In our tests on 16 heavy metals it gave 0.6 to 1.3 times the measured resistivities, and typically 0.85 times."}, "notes": ["The mesh of phonons stands for a supercell 11 Å wide. The electrons' smearing of 0.4 eV, with which the phonons were calculated, can hide a weak charge-density wave. For the sums over the Fermi surface, the phonons and their coupling were interpolated onto a much denser mesh.", "The wire is a square one along an edge of the cubic cell, whose walls scatter every electron diffusely. Wires in other directions may differ: in our two tests on cubic metals, they gave up to 7% more in NiAl, and about twice as much in ReO₃.", "In our tests on 19 superconductors, which were without spin–orbit coupling, λ in PBEsol missed the value inferred from experiment by a factor of 1.4 on average.", "It's in PBEsol since we don't run r²SCAN's linear response with spin–orbit coupling."], "caution": "Some of these results are doubtful; see the notes after them.", "values": {"resistivity_300K_microohm_cm": 45, "resistivity_rise_300K_percent_per_K": 0.34, "resistivity_77K_microohm_cm": 11, "resistivity_of_8nm_wire_along_best_of_three_axes_300K_microohm_cm": 69, "current_weighted_mean_free_path_300K_nm": 5.7, "drude_lifetime_300K_fs": 7.3, "electronic_thermal_conductivity_by_wiedemann_franz_300K_W_per_m_K": 16, "plasma_energy_eV": 3.9, "root_mean_square_fermi_speed_1e6_m_per_s": 0.71, "states_of_both_spins_at_fermi_level_per_eV_per_atom": 0.23, "electron_phonon_coupling_lambda": 0.56, "transport_electron_phonon_coupling": 0.57, "phonon_energy_below_which_half_of_the_transport_coupling_lies_meV": 5.3, "phonon_energy_below_which_half_of_the_resistivity_at_77K_lies_meV": 5.2}, "structure": {"origin_choice": 2, "cell": {"a": 8.026}, "sites": [["Au", "16c", 0, 0, 0], ["Bi", "8b", 0.375, 0.375, 0.375]], "relaxed_in": "r²SCAN", "starting_structure": "a measured one from the Crystallography Open Database"}, "ground_state": {"method": "r²SCAN", "program": "dft", "energy_above_hull_meV_per_atom": 27, "magnetic_order": "none"}, "notes_on_the_results": {"notes": ["The values aren't for the structure given, but for the one to which it relaxes again in PBEsol without spin–orbit coupling, where its volume is 3.0% smaller.", "In μΩ cm, the resistivity is 1207 times the transport coupling, λ_tr, over the square of the plasma energy in eV, times 0.99 for how fully 300 K excites the phonons, and times 0.99 for the rest: the current favours the states that scatter least, and the bands change within kT of the Fermi level. The rise with temperature and the value at 77 K are by Ziman's formula, which at 77 K lay 10 to 80% above the full Boltzmann equation in our tests.", "The mean free path isn't scaled to the converged plasma energy, and its convergence with the mesh for the Fermi surface wasn't checked. With an eighth of the points on the mesh for the Fermi surface, the resistivity comes out 1% lower, and the wire's differs by under 1%. The full mesh's density of states is within 3% of the converged one. The phonons' own mesh wasn't refined."]}, "run_times": {"this_property": ["PBEsol single point (6 atoms, 4×4×4 k-mesh): 5 s on 4 vCPUs (AMD EPYC).", "PBEsol relaxation, 2 runs (6 atoms): 9 s (7×7×7 k-mesh, 5 steps) and 13 s (9×9×9 k-mesh, 4 steps) on 4 vCPUs (AMD EPYC).", "PBEsol+SOC DFPT electron–phonon coupling with its ground state, Boltzmann resistivity and Eliashberg equations (6 atoms, 6×6×6 k-mesh, 2×2×2 q-mesh, 16×16×16 fine k- and q-mesh): 11 min on 60 vCPUs (Intel Xeon).", "Together these used 11 vCPU-hours."]}}